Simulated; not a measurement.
{"formula": "Ni", "space_group": "Fm-3m", "property": "sound speeds, the Debye temperature, and rough estimates of the thermal conductivity", "method": {"name": "Christoffel's equation for sound, starting from the crystal as relaxed in r²SCAN", "program": "VASP 6.6.1", "run_in": "r²SCAN", "by_quantity": ["Debye temperature, longitudinal speed of sound, transverse speed of sound: r²SCAN, from the elastic constants"], "in_general": "The elastic constants, from strained cells in the ground state's own method, give the speeds and the Debye temperature. Cahill's model gives the conductivity of a glass, and Slack's formula a rough one for the crystal, with no scattering calculated and the anharmonicity guessed from Poisson's ratio. In our test on 51 measured crystals, with r²SCAN's elastic constants, Slack's was typically off by a factor of 2.6, either way. The ground state's own program gives the stresses. Our own scripts fit the elastic constants to them, and apply the published formulas."}, "values": {"longitudinal_sound_speed_of_a_polycrystal_in_km/s": 6.3, "shear_sound_speed_of_a_polycrystal_in_km/s": 3.45, "Debye_mean_of_the_sound_speeds_in_km/s": 3.8, "highest_sound_speed_in_any_direction_in_km/s": 6.73, "lowest_sound_speed_in_any_direction_in_km/s": 2.75, "acoustic_impedance_of_a_polycrystal_in_MRayl": 58.4, "Debye_temperature_from_the_elastic_constants_in_K": 517, "least_lattice_thermal_conductivity_at_300_K_by_Cahill's_model_in_W/(m_K)": 1.26, "lattice_thermal_conductivity_at_300_K_by_Slack's_formula_in_W/(m_K)": null}, "structure": {"cell": {"a": 3.477}, "sites": [["Ni", "4a", 0, 0, 0]], "relaxed_in": "r²SCAN", "starting_structure": "a measured one from the Crystallography Open Database"}, "notes_on_the_results": {"notes": ["Sound, from the elastic constants by VASP's r²SCAN: in a polycrystal 6.30 km/s lengthwise and 3.45 in shear, from a bulk modulus of 221 GPa, a shear modulus of 110 GPa and a density of 9.28 g/cm³. Its acoustic impedance is 58.4 MRayl.", "The three waves' speeds in km/s are 5.82, 4.01 and 4.01 along a. Over all directions they range from 2.75 to 6.73.", "Debye temperature: 517 K, from a mean speed of 3.80 km/s, which is over the single crystal's directions and weights the slowest waves most.", "Cahill's model gives 1.26 W/(m K) at 300 K for the conductivity that its lattice would have as a glass, which is roughly the least that it could have.", "In r²SCAN it is a metal, whose electrons carry and scatter heat, so Slack's estimate is left out."]}, "run_times": {"this_calculation": ["The learned potential PET-OMat, finite-difference Hessian to precondition DFT's relaxation, 3 runs (1 atom): 1 s each on 4 vCPUs (Intel Xeon), summing to 3 s.", "VASP, r²SCAN relaxation in a fixed cell for the elastic constants, 3 runs (1 atom, 33×33×33 k-mesh, spin-polarised, 1 step): 80 s to 17 min each on 16 vCPUs, summing to 30 min.", "Together these used 8.0 vCPU-hours."]}}